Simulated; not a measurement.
{"material": "amorphous Al₀.₉B₀.₁O₁.₅ on GaN", "family": "amorphous insulators on GaN and silicon carbide", "design": {"channel": "GaN", "host": "Al", "guest": "B", "share": 0.1, "nitrogen": 0}, "what": "one cell of amorphous Al₀.₉B₀.₁O₁.₅", "formula": "Al45B5O75", "method": "Quenched from the melt with the learned potential PET-MAD, which also gave the vibrations, and relaxed with its cell in r²SCAN (our DFT code). The gap with vibrations is from one snapshot, so its difference from the gap at rest is noisy. A gap is at Γ. It passes over one filled level for every 20 anions, and up to as many empty ones that are spread over fewer than ten atoms. Our DFT code is version 0.2.0, and VASP is version 6.6.1, in our patched build r10. PET-MAD gives forces in two ways, as the gradient of its energy and by a quicker direct prediction, which needn't agree with it. This cell was quenched with the gradient, and the glasses in the method's own check against measurements with the direct forces. The optical permittivity is from r²SCAN in VASP.", "check_against_measurements": {"summary": "Barriers for holes were compared with 18 photoemission values from three groups, mostly of simple oxides on GaN. A change of insulator within one group's values was 0.63 eV off, against 1.03 eV for predicting no change, but among the metal oxides alone it was hardly better than predicting no change. Barriers for electrons failed the same check (1.6 eV off, no better than no change), and oxynitrides, the interface's own dipole and the other properties are unchecked.", "properties": {"barrier for holes": {"bar": "missed, with an error in a change of 0.63 eV, where 0.5 was allowed and predicting no change gives 1.03", "least_change_taken_as_resolved": "0.65 eV"}}, "failed": {"barrier for electrons": "an error in a change of 1.63 eV, against a bar of 0.50 and 1.60 for predicting no change"}}, "known_limit": "Against 12 measured cases on GaN and SiC, ten of this method's conduction edges were within about 0.8 eV, as often high as low. MgO's was about 3 eV too low, and that of an oxide of Al and Ti 1.5 eV too high. So a change in the barrier for electrons between insulators was no better than predicting none.", "caveats": ["By our own rule, a cell is partly crystallised if its cations' strongest Bragg peak is over half a perfect crystal's. Glassy ones have 0.15 to 0.4 of it, and some lie between.", "The hybrid's gaps of these glasses can miss those of real films by about 2 eV either way. Silica's is 9.9 eV against a measured 8.9 (Afanas'ev and Stesmans, 2000), and MgO's barriers on GaN are 2.3 eV for holes and 0.1 for electrons, against a measured 1.2 and 2.8 (Supardan and colleagues, 2019)."], "quench_ps": 13.8, "partly_crystallised": false, "density_g_cm3": 2.881, "optical_permittivity_zz": 2.652, "gap_ev": {"r2scan": 4.349, "hse06": 5.442, "dielectric_dependent_pbe0": 7.478, "dielectric_dependent_pbe0_with_vibrations": 7.245}, "cations": {"Al": {"anions_around": 4.467, "median_bond_angstrom": 1.808}, "B": {"anions_around": 3.2, "median_bond_angstrom": 1.388}}, "largest_force_left_ev_angstrom": 0.033, "structure_from_learned_potential": {"lattice_angstrom": [[11.254, 0.0, 0.0], [0.0, 11.254, 0.0], [0.0, 0.0, 11.254]], "sites_fractional": [["O", 0.9405, 0.5397, 0.8978], ["O", 0.5218, 0.6106, 0.7301], ["B", 0.2727, 0.1361, 0.7518], ["O", 0.238, 0.4693, 0.1838], ["Al", 0.9955, 0.0579, 0.0211], ["O", 0.3303, 0.3485, 0.0017], ["O", 0.8429, 0.9513, 0.6729], ["Al", 0.4482, 0.2336, 0.6121], ["Al", 0.8034, 0.8701, 0.1119], ["O", 0.4301, 0.0416, 0.3061], ["O", 0.0122, 0.0783, 0.1901], ["O", 0.588, 0.5773, 0.1471], ["Al", 0.1223, 0.1674, 0.2549], ["Al", 0.2677, 0.9842, 0.9607], ["O", 0.849, 0.0129, 0.0678], ["Al", 0.4442, 0.9004, 0.7928], ["O", 0.7391, 0.8209, 0.9777], ["B", 0.459, 0.6315, 0.403], ["O", 0.3961, 0.149, 0.4888], ["Al", 0.7007, 0.156, 0.4282], ["O", 0.8065, 0.3582, 0.7501], ["O", 0.5108, 0.7238, 0.349], ["O", 0.7844, 0.1737, 0.2941], ["Al", 0.5195, 0.7313, 0.6222], ["O", 0.5669, 0.2052, 0.923], ["O", 0.0935, 0.5422, 0.7317], ["Al", 0.3207, 0.3251, 0.1628], ["O", 0.8072, 0.6006, 0.7276], ["O", 0.4069, 0.5409, 0.3453], ["O", 0.2314, 0.9286, 0.5211], ["O", 0.586, 0.9564, 0.7223], ["Al", 0.3487, 0.47, 0.9089], ["Al", 0.6937, 0.934, 0.613], ["O", 0.259, 0.1285, 0.8917], ["O", 0.966, 0.5501, 0.263], ["O", 0.95, 0.1893, 0.6595], ["Al", 0.2246, 0.3874, 0.6933], ["Al", 0.1957, 0.2558, 0.9677], ["O", 0.1474, 0.7104, 0.136], ["O", 0.9787, 0.9261, 0.475], ["Al", 0.8526, 0.6924, 0.9623], ["O", 0.2083, 0.2148, 0.1314], ["Al", 0.6514, 0.3866, 0.4677], ["B", 0.0743, 0.2, 0.6555], ["O", 0.2554, 0.8715, 0.3143], ["O", 0.4006, 0.8209, 0.661], ["Al", 0.266, 0.8221, 0.1723], ["O", 0.3476, 0.4688, 0.7577], ["Al", 0.7635, 0.3158, 0.2145], ["O", 0.5153, 0.7577, 0.8744], ["Al", 0.7857, 0.492, 0.8391], ["O", 0.3383, 0.9459, 0.0963], ["Al", 0.5871, 0.8486, 0.981], ["Al", 0.2516, 0.5996, 0.1004], ["O", 0.1463, 0.4838, 0.3875], ["O", 0.5848, 0.2558, 0.3837], ["O", 0.4517, 0.2406, 0.1742], ["O", 0.6939, 0.0166, 0.4856], ["O", 0.2232, 0.5596, 0.9531], ["O", 0.4601, 0.6244, 0.5269], ["O", 0.1464, 0.1229, 0.7078], ["Al", 0.6273, 0.4913, 0.027], ["Al", 0.0523, 0.8865, 0.8618], ["O", 0.5664, 0.1987, 0.7071], ["O", 0.9305, 0.4276, 0.5043], ["O", 0.6677, 0.7757, 0.5936], ["Al", 0.6666, 0.2796, 0.8112], ["Al", 0.0847, 0.4408, 0.2349], ["O", 0.321, 0.3093, 0.3285], ["O", 0.8808, 0.2856, 0.1174], ["O", 0.0283, 0.8047, 0.3102], ["Al", 0.8741, 0.0798, 0.7595], ["B", 0.9821, 0.3033, 0.0595], ["O", 0.0523, 0.4026, 0.0735], ["Al", 0.8449, 0.5294, 0.3906], ["Al", 0.9706, 0.873, 0.6204], ["Al", 0.2575, 0.9063, 0.6738], ["O", 0.4785, 0.5571, 0.9353], ["O", 0.8989, 0.7423, 0.1075], ["O", 0.5211, 0.3808, 0.5703], ["O", 0.7218, 0.5259, 0.5136], ["B", 0.5065, 0.6384, 0.8483], ["O", 0.831, 0.6918, 0.416], ["O", 0.9349, 0.7236, 0.614], ["Al", 0.0917, 0.4922, 0.8843], ["Al", 0.8631, 0.3269, 0.611], ["O", 0.3451, 0.0377, 0.7147], ["Al", 0.8901, 0.8322, 0.3774], ["Al", 0.3173, 0.0215, 0.4187], ["O", 0.319, 0.2477, 0.7081], ["O", 0.604, 0.0709, 0.1302], ["O", 0.3642, 0.7006, 0.1377], ["Al", 0.8585, 0.0639, 0.217], ["O", 0.2984, 0.4405, 0.5557], ["O", 0.6504, 0.4167, 0.8822], ["O", 0.7519, 0.4198, 0.3273], ["O", 0.7497, 0.2692, 0.5263], ["O", 0.1159, 0.9456, 0.9981], ["O", 0.9638, 0.7568, 0.8623], ["O", 0.1131, 0.302, 0.5945], ["O", 0.7449, 0.1336, 0.8169], ["Al", 0.5885, 0.0827, 0.823], ["Al", 0.0674, 0.3724, 0.4585], ["Al", 0.2977, 0.4473, 0.3993], ["O", 0.5114, 0.9744, 0.921], ["Al", 0.1247, 0.9135, 0.394], ["O", 0.154, 0.3527, 0.843], ["O", 0.741, 0.586, 0.9651], ["O", 0.1001, 0.879, 0.7106], ["O", 0.8133, 0.9151, 0.2663], ["O", 0.29, 0.8773, 0.849], ["O", 0.0302, 0.2127, 0.9882], ["O", 0.9661, 0.0185, 0.8649], ["Al", 0.4327, 0.4986, 0.628], ["Al", 0.5696, 0.2125, 0.076], ["O", 0.0548, 0.299, 0.3153], ["O", 0.1718, 0.0735, 0.3669], ["Al", 0.781, 0.66, 0.5793], ["Al", 0.9664, 0.6356, 0.7455], ["Al", 0.4447, 0.2039, 0.3356], ["Al", 0.4827, 0.9843, 0.1697], ["Al", 0.0094, 0.6929, 0.2064], ["Al", 0.512, 0.6961, 0.1954], ["O", 0.5562, 0.8406, 0.1358], ["O", 0.6541, 0.3444, 0.1069]]}, "structure_after_r2scan": {"lattice_angstrom": [[11.297, 0.064, 0.106], [0.064, 11.106, 0.224], [0.106, 0.224, 11.343]], "sites_fractional": [["O", 0.9434, 0.5112, 0.8794], ["O", 0.5241, 0.6108, 0.7284], ["B", 0.27, 0.1375, 0.7513], ["O", 0.2389, 0.4684, 0.1791], ["Al", 0.9969, 0.0568, 0.0212], ["O", 0.3353, 0.3457, 0.0012], ["O", 0.8471, 0.9484, 0.6743], ["Al", 0.4464, 0.2367, 0.6146], ["Al", 0.7862, 0.8856, 0.1185], ["O", 0.4252, 0.0398, 0.314], ["O", 0.0168, 0.075, 0.1909], ["O", 0.586, 0.5757, 0.1417], ["Al", 0.1234, 0.1637, 0.2547], ["Al", 0.2699, 0.9769, 0.9596], ["O", 0.8482, 0.0249, 0.0725], ["Al", 0.444, 0.9031, 0.788], ["O", 0.7287, 0.8376, 0.9817], ["B", 0.4595, 0.6387, 0.4026], ["O", 0.3986, 0.1531, 0.4929], ["Al", 0.703, 0.1574, 0.4283], ["O", 0.7985, 0.357, 0.7442], ["O", 0.5148, 0.728, 0.3429], ["O", 0.7888, 0.1774, 0.2955], ["Al", 0.5234, 0.7334, 0.6199], ["O", 0.5744, 0.2024, 0.9295], ["O", 0.1048, 0.539, 0.73], ["Al", 0.3234, 0.3242, 0.1624], ["O", 0.8071, 0.5985, 0.7256], ["O", 0.4058, 0.5506, 0.3457], ["O", 0.2338, 0.9241, 0.524], ["O", 0.5881, 0.9599, 0.7242], ["Al", 0.3501, 0.4686, 0.904], ["Al", 0.6982, 0.9339, 0.6179], ["O", 0.2622, 0.1251, 0.892], ["O", 0.9643, 0.5513, 0.2588], ["O", 0.9494, 0.1896, 0.6597], ["Al", 0.2187, 0.4007, 0.6929], ["Al", 0.2038, 0.2516, 0.9702], ["O", 0.1408, 0.7087, 0.1281], ["O", 0.9852, 0.9214, 0.4742], ["Al", 0.8354, 0.7136, 0.9679], ["O", 0.2121, 0.2142, 0.134], ["Al", 0.6503, 0.3888, 0.4651], ["B", 0.0732, 0.2029, 0.6585], ["O", 0.2527, 0.8467, 0.3163], ["O", 0.4048, 0.8237, 0.6603], ["Al", 0.2585, 0.8158, 0.1726], ["O", 0.3493, 0.4699, 0.7542], ["Al", 0.7669, 0.3219, 0.2151], ["O", 0.52, 0.7573, 0.8717], ["Al", 0.7903, 0.4884, 0.8396], ["O", 0.3316, 0.9457, 0.101], ["Al", 0.5745, 0.8498, 0.9821], ["Al", 0.248, 0.5998, 0.0905], ["O", 0.1461, 0.4836, 0.3821], ["O", 0.5868, 0.2573, 0.3818], ["O", 0.4549, 0.2378, 0.1759], ["O", 0.6981, 0.016, 0.4881], ["O", 0.2236, 0.56, 0.9463], ["O", 0.4619, 0.6313, 0.5254], ["O", 0.1435, 0.1243, 0.715], ["Al", 0.6307, 0.4904, 0.0263], ["Al", 0.049, 0.8806, 0.8659], ["O", 0.5592, 0.2062, 0.715], ["O", 0.9296, 0.4255, 0.4989], ["O", 0.672, 0.7767, 0.5942], ["Al", 0.6658, 0.2813, 0.8128], ["Al", 0.0861, 0.4432, 0.232], ["O", 0.3262, 0.3137, 0.3286], ["O", 0.8863, 0.2945, 0.1193], ["O", 0.0262, 0.8079, 0.3032], ["Al", 0.8734, 0.0761, 0.76], ["B", 0.9873, 0.3077, 0.0586], ["O", 0.058, 0.4077, 0.068], ["Al", 0.8449, 0.5305, 0.3891], ["Al", 0.9755, 0.8693, 0.6214], ["Al", 0.2569, 0.9019, 0.6774], ["O", 0.4778, 0.5543, 0.9325], ["O", 0.8859, 0.7545, 0.1102], ["O", 0.5181, 0.3831, 0.5639], ["O", 0.7229, 0.5244, 0.5137], ["B", 0.5086, 0.6378, 0.845], ["O", 0.8363, 0.692, 0.4193], ["O", 0.9416, 0.7191, 0.6157], ["Al", 0.0949, 0.4837, 0.8879], ["Al", 0.8573, 0.3266, 0.608], ["O", 0.3412, 0.0373, 0.7121], ["Al", 0.8929, 0.8354, 0.3783], ["Al", 0.3175, 0.0299, 0.4331], ["O", 0.3145, 0.2505, 0.7045], ["O", 0.6015, 0.0593, 0.1347], ["O", 0.3588, 0.6966, 0.1324], ["Al", 0.8642, 0.0679, 0.2202], ["O", 0.2964, 0.4503, 0.5532], ["O", 0.6556, 0.417, 0.8875], ["O", 0.751, 0.4256, 0.3251], ["O", 0.7479, 0.2679, 0.5251], ["O", 0.1157, 0.9408, 0.9965], ["O", 0.9586, 0.7482, 0.868], ["O", 0.1127, 0.306, 0.5955], ["O", 0.7423, 0.13, 0.8119], ["Al", 0.5865, 0.084, 0.8254], ["Al", 0.0676, 0.3704, 0.4555], ["Al", 0.2977, 0.4516, 0.3976], ["O", 0.4984, 0.9763, 0.9179], ["Al", 0.1313, 0.905, 0.3931], ["O", 0.163, 0.3493, 0.8458], ["O", 0.7487, 0.5876, 0.9644], ["O", 0.0996, 0.8762, 0.7158], ["O", 0.8104, 0.921, 0.2714], ["O", 0.2916, 0.8711, 0.8493], ["O", 0.0351, 0.2139, 0.9918], ["O", 0.9617, 0.0148, 0.8695], ["Al", 0.4308, 0.5014, 0.6235], ["Al", 0.5752, 0.2076, 0.0806], ["O", 0.0578, 0.2969, 0.3152], ["O", 0.177, 0.0675, 0.3653], ["Al", 0.7848, 0.6573, 0.5787], ["Al", 0.967, 0.6243, 0.7472], ["Al", 0.4481, 0.2051, 0.3372], ["Al", 0.4739, 0.98, 0.1783], ["Al", 0.0025, 0.6993, 0.2011], ["Al", 0.5032, 0.6883, 0.1945], ["O", 0.5448, 0.8367, 0.1348], ["O", 0.6572, 0.3414, 0.1093]]}, "run_times": ["r²SCAN and HSE06 on the channel's crystal in our DFT code (4 atoms): 11 s on 16 vCPUs (Intel Xeon).", "melt and quench of the insulator on the channel with PET-MAD, 10 runs (307 atoms): 722 to 2,619 s each on 16 vCPUs (AMD EPYC, Intel Xeon).", "r²SCAN relaxation of the stack in our DFT code, 10 runs (397 atoms): 293 to 1,126 s each on 16 vCPUs (AMD EPYC, Intel Xeon).", "melt, quench and vibrations of the glass with PET-MAD, on its energy's gradient, 6 runs (125 atoms): 2,302 to 2,763 s each on 4 vCPUs (Intel Xeon).", "r²SCAN relaxation of the glass in our DFT code, 6 runs (125 atoms): 139 to 656 s each on 16 vCPUs (AMD EPYC).", "levels of the glass in our DFT code, once with HSE06 and twice with dielectric-dependent PBE0, 6 runs (125 atoms): 129 to 188 s each on 16 vCPUs (AMD EPYC)."]}